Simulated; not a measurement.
{"formula": "Cs2Y2NpS6", "space_group": "C2/m", "property": "electric field gradients and quadrupole couplings", "method": {"name": "r²SCAN+rVV10", "program": "dft", "known_error": "In our tests on 74 crystals, none a known magnet or with a U, 83 quadrupole couplings lay typically 10% from the measured ones, but small ones can be far off, and in four salts with nearly degenerate d orbitals Fe's Mössbauer splittings were mostly 1.6 to 3 times too large."}, "notes": ["The gradients are for atoms at rest. Vzz is the tensor's principal value of largest size. A coupling is the size of eQVzz/h, for the isotope's tabulated quadrupole moment Q (Stone, IAEA, INDC(NDS)-0833, 2021). A site's number counts its element's sites in the structure's order.", "Spin–orbit coupling is left out, which can move the gradients at and beside Np. In our tests it moved some heavy elements' by next to nothing, and Bi's in Bi₂Se₃ by over half.", "The gradients are those of the magnetic state, whose order, uneven filling of the orbitals or slight distortion can give a site a gradient or an asymmetry that the structure's symmetry forbids. Where it makes a site's atoms differ, the largest is given. An NQR line leaves out the hyperfine field of that order, which would split it.", "The remaining notes are on the crystal's structure and ground state.", "A partly filled 5f shell has several states in r²SCAN, and a calculation can end in one that is up to 0.1 eV per atom above the lowest, with another gap and another ranking of the magnetic orders.", "The ground state's moments on neptunium are the spins alone, without the orbital moments that spin–orbit coupling brings. The real moments on neptunium, and their order, may be quite different, or they may vanish.", "r²SCAN puts the filled 5f levels of neptunium too high and the empty ones too low, so the real gap may be much wider than r²SCAN's.", "With spin–orbit coupling a gap in r²SCAN+rVV10 is usually too narrow, so it needn't be nearer the real one than the gap without.", "r²SCAN+rVV10 can choose the wrong magnetic order, or give one to a crystal that really has none."], "caution": "The crystal's structure or ground state is in some doubt; see the notes after the results.", "values": {"sites": {"Cs": {"Vzz_1e21_V_per_m2": -13.2, "asymmetry": 0.05, "isotope": "133Cs", "quadrupole_coupling_size_MHz": 1.1, "highest_NQR_line_MHz": 0.235}, "Y": {"Vzz_1e21_V_per_m2": 2.61, "asymmetry": 0.11}, "Np": {"Vzz_1e21_V_per_m2": null}, "S1": {"Vzz_1e21_V_per_m2": 0.21, "asymmetry": 0.23, "Vzz_axis": "along b", "isotope": "33S", "quadrupole_coupling_size_MHz": 0.36, "highest_NQR_line_MHz": 0.182}, "S2": {"Vzz_1e21_V_per_m2": -0.25, "asymmetry": 0.63, "isotope": "33S", "quadrupole_coupling_size_MHz": 0.427, "highest_NQR_line_MHz": 0.227}}}, "structure": {"cell": {"a": 6.95, "b": 12.032, "c": 8.5, "beta": 106.15}, "sites": [["Cs", "4g", 0, 0.1685, 0], ["Y", "4h", 0, 0.3336, 0.5], ["Np", "2c", 0, 0, 0.5], ["S", "4i", 0.2671, 0, 0.3215], ["S", "8j", 0.2246, 0.1645, 0.6787]], "relaxed_in": "r²SCAN+rVV10", "starting_structure": "a calculated one from the Alexandria database"}, "ground_state": {"method": "r²SCAN+rVV10", "program": "dft", "energy_above_hull_meV_per_atom": 0, "magnetic_order": "antiferromagnetic", "kind_of_order_is_decided_in_this_method": false}, "notes_on_the_results": {"notes": ["In 10²¹ V/m², Vzz comes out as +15.3 (asymmetry 0.08) at Np. That isn't given as a value, since the f shell may be partly filled, and this calculation can't be relied on for which of its orbitals are filled.", "By Löwdin's projections, S1's p orbital along the axis of Vzz holds 1.58 electrons, and the two across it 1.57 each on average; S2's p orbital along the axis of Vzz holds 1.59 electrons, and the two across it 1.57 each on average. These counts move charge from anions to cations, so they compare only between sites with like neighbours, and to about 0.03 electron. In our tests an imbalance of under 0.2 electron followed the gradient poorly.", "The remaining notes are on the crystal's structure and ground state.", "The magnetic order is undecided, since the orders that were compared may have ended in different structures or states."]}, "run_times": {"this_property": ["r²SCAN+rVV10 single point with electric field gradients (22 atoms, 72 k-points, spin-polarised): 2.8 min on 16 vCPUs (Intel Xeon).", "r²SCAN+rVV10 single point (22 atoms, 72 k-points, spin-polarised): 2.7 min on 16 vCPUs (AMD EPYC).", "Together these used 87 vCPU-minutes."]}}